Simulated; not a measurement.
{"formula": "Tl2CaFeCl6", "space_group": "P2_1/c", "property": "electric field gradients and quadrupole couplings", "method": {"name": "r²SCAN+U+rVV10 (U = 2.5 eV on Fe)", "program": "dft", "known_error": "In our tests on 74 crystals, none a known magnet or with a U, 83 quadrupole couplings lay typically 10% from the measured ones, but small ones can be far off, and in four salts with nearly degenerate d orbitals Fe's Mössbauer splittings were mostly 1.6 to 3 times too large."}, "notes": ["The gradients are for atoms at rest. Vzz is the tensor's principal value of largest size. A coupling is the size of eQVzz/h, for the isotope's tabulated quadrupole moment Q (Stone, IAEA, INDC(NDS)-0833, 2021). A site's number counts its element's sites in the structure's order.", "Spin–orbit coupling is left out, which can move the gradients at and beside Tl. In our tests it moved some heavy elements' by next to nothing, and Bi's in Bi₂Se₃ by over half.", "We haven't compared a gradient at Tl with measurement, so the known error doesn't cover it.", "The gradients are those of the magnetic state, whose order, uneven filling of the orbitals or slight distortion can give a site a gradient or an asymmetry that the structure's symmetry forbids. Where it makes a site's atoms differ, the largest is given. An NQR line leaves out the hyperfine field of that order, which would split it.", "The remaining notes are on the crystal's structure and ground state.", "In our tests on five chlorides and bromides, the gap in r²SCAN with a U was up to 1.5 eV too narrow.", "r²SCAN+U+rVV10 can choose the wrong magnetic order, or give one to a crystal that really has none."], "caution": "Some of these results are doubtful; see the notes after them.", "structure": {"cell": {"a": 7.065, "b": 7.21, "c": 12.418, "beta": 124.34}, "sites": [["Tl", "4e", 0.2639, 0.052, 0.7531], ["Ca", "2a", 0, 0, 0], ["Fe", "2d", 0.5, 0, 0.5], ["Cl", "4e", 0.1971, 0.0039, 0.2594], ["Cl", "4e", 0.2466, 0.6917, 0.0305], ["Cl", "4e", 0.338, 0.2134, 0.0307]], "relaxed_in": "r²SCAN+U+rVV10 (U = 2.5 eV on Fe)", "starting_structure": "a calculated one from the Alexandria database"}, "values": {"sites": {"Tl": {"Vzz_1e21_V_per_m2": 3.83, "asymmetry": 0.9}, "Ca": {"Vzz_1e21_V_per_m2": 0.64, "asymmetry": 0.64, "isotope": "43Ca", "quadrupole_coupling_size_MHz": 0.634, "highest_NQR_line_MHz": 0.13}, "Fe": {"Vzz_1e21_V_per_m2": 19.6, "asymmetry": 0.03}, "Cl1": {"Vzz_1e21_V_per_m2": 5.84, "asymmetry": 0.32, "Vzz_axis": "towards a neighbouring Fe", "isotope": "35Cl", "quadrupole_coupling_size_MHz": 11.5, "highest_NQR_line_MHz": 5.86}, "Cl2": {"Vzz_1e21_V_per_m2": 6.84, "asymmetry": 0.08, "Vzz_axis": "towards a neighbouring Fe", "isotope": "35Cl", "quadrupole_coupling_size_MHz": 13.5, "highest_NQR_line_MHz": 6.76}, "Cl3": {"Vzz_1e21_V_per_m2": 5.98, "asymmetry": 0.1, "Vzz_axis": "towards a neighbouring Fe", "isotope": "35Cl", "quadrupole_coupling_size_MHz": 11.8, "highest_NQR_line_MHz": 5.91}}}, "ground_state": {"method": "r²SCAN+U+rVV10", "program": "dft", "energy_above_hull_meV_per_atom": 20, "magnetic_order": "antiferromagnetic", "kind_of_order_is_decided_in_this_method": false}, "notes_on_the_results": {"notes": ["By Löwdin's projections, Cl1's p orbital along the axis of Vzz holds 1.81 electrons, and the two across it 1.86 each on average; Cl2's p orbital along the axis of Vzz holds 1.80 electrons, and the two across it 1.87 each on average; Cl3's p orbital along the axis of Vzz holds 1.81 electrons, and the two across it 1.87 each on average. These counts move charge from anions to cations, so they compare only between sites with like neighbours, and to about 0.03 electron. In our tests an imbalance of under 0.2 electron followed the gradient poorly.", "Where the asymmetry is near 1, Vzz's sign and axis say little.", "The remaining notes are on the crystal's structure and ground state.", "The magnetic order is undecided, since the lowest states are too close to rank with confidence. The spins lie 7.1 Å or more apart and hardly couple, so they would be paramagnetic at all but the lowest temperatures.", "The electrons with a U may settle in several states, and this is the lowest that a search found in this cell."]}, "run_times": {"this_property": ["r²SCAN+U+rVV10 single point with electric field gradients (40 atoms, 45 k-points, spin-polarised): 2.1 min on 16 vCPUs (Intel Xeon).", "r²SCAN+U+rVV10 single point (40 atoms, 45 k-points, spin-polarised): 4.3 min on 16 vCPUs (Intel Xeon).", "Together these used 1.7 vCPU-hours."]}}